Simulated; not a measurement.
{"series": "Core levels after a step on bare Ge(100), with buckled dimers (p(2×2)): MCl₄ dissociates at its bond to Cl", "what_changes": "the central atom M", "about": "These values are gathered from the members' own records, and the series may have further members that aren't given here. A pair of members is compared in the methods that have both. The methods disagree on it if two put it in opposite orders, each by more than any stated margin, and it's otherwise too close to tell if one is within that margin. Signs are counted likewise. A percentage is null where the mean size is within the margin. Agreement between methods doesn't show that they're right.", "quantities": [{"quantity": "Cl 2p3/2 binding energy from the clean face's vacuum level, in eV", "methods_and_checks": ["Plane-wave PAW DFT in VASP 6.6.1, as the difference of total energies with and without a core hole, corrected on a surface for the hole's periodic images. Each functional takes the same structure, which r²SCAN+rVV10 in our DFT code relaxed, mostly from a learned potential's proposal. Each element's binding energies are tied to one measured line, so the functionals' agreement on their size shows little, and it's their changes between members that test them. The runs have a frozen core, and on our test molecules r²SCAN's 2p shifts of Al, Si, P and S were on average 6 to 7% larger than all-electron PySCF's, by up to 0.6 eV, and some metals' were off by as large a share or more. A small shift whose initial- and final-state parts nearly cancel can be off by a larger one. A member with unlike atoms of an element gives the sort that its note names. Unless the quantity names an element, that atom can be of another element from one member to the next, as the one that binds comes first. Outside metals each face has its own zero, its vacuum level, so a change of binding energy between faces includes that of their potentials, and spectra wouldn't show it as it stands. Members can differ in their site and coverage, and their own records have the known errors."], "members": [{"member": "Hf", "note": "2p3/2 of Cl in Cl3Hf, bonded to Hf, and to Ge of the surface; its sort is unchecked against measurements", "r²SCAN": 204.19, "HSE06": 204.16, "PBEsol": 204.11}, {"member": "Ti", "note": "2p3/2 of Cl in Cl3Ti, bonded to Ti, and to Ge of the surface; its sort is unchecked against measurements", "r²SCAN": 204.03, "HSE06": 203.99, "PBEsol": 203.98}, {"member": "Zr", "note": "2p3/2 of Cl, bonded to Ge of the surface; its sort is unchecked against measurements", "r²SCAN": 203.06, "HSE06": 203.01, "PBEsol": 203.02}], "agreement": {"margin": 0.1, "all methods": {"on_each_member's_sign": {"agree": 3, "disagree": 0}, "on_each_pair's_order": {"agree": 3, "disagree": 0}}, "HSE06 against r²SCAN": {"on_each_member's_sign": {"agree": 3, "disagree": 0}, "on_each_pair's_order": {"agree": 3, "disagree": 0}, "mean_difference": -0.04, "mean_absolute_difference_as_percent_of_the_mean_size": 0.0, "mean_absolute_difference_in_changes_between_members_as_percent_of_their_mean_size": 1.8}, "PBEsol against r²SCAN": {"on_each_member's_sign": {"agree": 3, "disagree": 0}, "on_each_pair's_order": {"agree": 3, "disagree": 0}, "mean_difference": -0.0567, "mean_absolute_difference_as_percent_of_the_mean_size": 0.0, "mean_absolute_difference_in_changes_between_members_as_percent_of_their_mean_size": 3.5}}}, {"quantity": "shift from the substrate's own line, of a surface atom that the species has changed, in eV", "methods_and_checks": ["Plane-wave PAW DFT in VASP 6.6.1, as the difference of total energies with and without a core hole, corrected on a surface for the hole's periodic images. Each functional takes the same structure, which r²SCAN+rVV10 in our DFT code relaxed, mostly from a learned potential's proposal. Each element's binding energies are tied to one measured line, so the functionals' agreement on their size shows little, and it's their changes between members that test them. The runs have a frozen core, and on our test molecules r²SCAN's 2p shifts of Al, Si, P and S were on average 6 to 7% larger than all-electron PySCF's, by up to 0.6 eV, and some metals' were off by as large a share or more. A small shift whose initial- and final-state parts nearly cancel can be off by a larger one. A member with unlike atoms of an element gives the sort that its note names. Unless the quantity names an element, that atom can be of another element from one member to the next, as the one that binds comes first. Outside metals each face has its own zero, its vacuum level, so a change of binding energy between faces includes that of their potentials, and spectra wouldn't show it as it stands. Members can differ in their site and coverage, and their own records have the known errors."], "members": [{"member": "Hf", "note": "3d5/2 of surface Ge bonded to 3 Ge, and to Cl of the species; its sort is unchecked against measurements", "r²SCAN": 0.34, "HSE06": 0.38, "PBEsol": 0.29}, {"member": "Ti", "note": "3d5/2 of surface Ge bonded to 3 Ge, and to Cl of the species; its sort is unchecked against measurements", "r²SCAN": 0.41, "HSE06": 0.47, "PBEsol": 0.36}, {"member": "Zr", "note": "3d5/2 of surface Ge bonded to 3 Ge, and to Cl of the species; its sort is unchecked against measurements", "r²SCAN": 0.43, "HSE06": 0.5, "PBEsol": 0.36}], "agreement": {"margin": 0.1, "all methods": {"on_each_member's_sign": {"agree": 3, "disagree": 0}, "on_each_pair's_order": {"agree": 0, "disagree": 0, "too_close_to_tell": 3}}, "HSE06 against r²SCAN": {"on_each_member's_sign": {"agree": 3, "disagree": 0}, "on_each_pair's_order": {"agree": 0, "disagree": 0, "too_close_to_tell": 3}, "mean_difference": 0.0567, "mean_absolute_difference_as_percent_of_the_mean_size": 14.4, "mean_absolute_difference_in_changes_between_members_as_percent_of_their_mean_size": null}, "PBEsol against r²SCAN": {"on_each_member's_sign": {"agree": 3, "disagree": 0}, "on_each_pair's_order": {"agree": 0, "disagree": 0, "too_close_to_tell": 3}, "mean_difference": -0.0567, "mean_absolute_difference_as_percent_of_the_mean_size": 14.4, "mean_absolute_difference_in_changes_between_members_as_percent_of_their_mean_size": null}}}]}